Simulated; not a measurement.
{"formula": "Li2TeO3", "space_group": "C2/c", "property": "electric field gradients and quadrupole couplings", "method": {"name": "r²SCAN+rVV10", "program": "dft", "known_error": "In our tests on 74 crystals, 83 quadrupole couplings of various elements lay typically 10% from the measured ones, and within 25% four times in five, though small ones can be far off."}, "notes": ["The gradients are for atoms at rest. Vzz is the tensor's principal value of largest size. A coupling is the size of eQVzz/h, for the isotope's tabulated quadrupole moment Q (Stone, IAEA, INDC(NDS)-0833, 2021). A site's number counts its element's sites in the structure's order.", "Spin–orbit coupling is left out, which can move the gradients at and beside Te. In our tests it moved some heavy elements' by next to nothing, and Bi's in Bi₂Se₃ by over half.", "The remaining notes are on the crystal's structure and ground state.", "The gap in r²SCAN+rVV10 is typically 20 to 30% too narrow, by our tests."], "values": {"sites": {"Li1": {"Vzz_1e21_V_per_m2": -0.074, "asymmetry": 0.51, "Vzz_axis": "at 19° to its shortest bond (to O)", "isotope": "7Li", "quadrupole_coupling_size_MHz": 0.072, "highest_NQR_line_MHz": 0.037}, "Li2": {"Vzz_1e21_V_per_m2": -0.08, "asymmetry": 0.29, "Vzz_axis": "at 22° to its shortest bond (to O)", "isotope": "7Li", "quadrupole_coupling_size_MHz": 0.078, "highest_NQR_line_MHz": 0.039}, "Te": {"Vzz_1e21_V_per_m2": -44.5, "asymmetry": 0.03}, "O1": {"Vzz_1e21_V_per_m2": 10.5, "asymmetry": 0.11, "isotope": "17O", "quadrupole_coupling_size_MHz": 6.52, "highest_NQR_line_MHz": 1.95}, "O2": {"Vzz_1e21_V_per_m2": 10.7, "asymmetry": 0.06, "isotope": "17O", "quadrupole_coupling_size_MHz": 6.61, "highest_NQR_line_MHz": 1.98}, "O3": {"Vzz_1e21_V_per_m2": 10.2, "asymmetry": 0.08, "isotope": "17O", "quadrupole_coupling_size_MHz": 6.3, "highest_NQR_line_MHz": 1.89}}}, "structure": {"cell": {"a": 4.993, "b": 9.501, "c": 13.363, "beta": 95.75}, "sites": [["Li", "8f", 0.2081, 0.2536, 0.3196], ["Li", "8f", 0.2087, 0.0616, 0.8168], ["Te", "8f", 0.2428, 0.4032, 0.9137], ["O", "8f", 0.1321, 0.4054, 0.6076], ["O", "8f", 0.1789, 0.053, 0.6687], ["O", "8f", 0.1824, 0.2449, 0.1712]], "relaxed_in": "r²SCAN+rVV10", "starting_structure": "a calculated one from the Materials Project"}, "ground_state": {"method": "r²SCAN+rVV10", "program": "dft", "energy_above_hull_meV_per_atom": 0, "magnetic_order": "none"}, "run_times": {"this_property": ["r²SCAN+rVV10 single point with electric field gradients (24 atoms, 147 k-points): 11 s on 16 vCPUs (AMD EPYC)."]}}